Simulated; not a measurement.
{"formula": "AgAlGe2O6", "space_group": "C2/c", "property": "point defect", "of": {"defect": "Al on Ge's site"}, "method": {"name": "DD-RSH-CAM supercell at one k-point, with the atoms held where r²SCAN left them after a search in PBEsol, and corrected for its size", "program": "VASP 6.6.1, with our DFT code for the band gap and the permittivities, and pydefect 0.10.1 for the correction"}, "notes": ["Charges from +1 to −1 were calculated, in a supercell of 80 atoms whose images lie 10.2 Å apart. There, at one mean-value k-point, away from Γ, VASP relaxed eight defect structures with PBEsol, and then, with r²SCAN, the best at each charge that the defect held. A relaxation stops, often at its first step in the second functional, once it is predicted to gain under 4 meV more in the first or 8 meV in the second, and that gain is counted. One that runs out of steps may have up to 50 meV left. The size correction (after Kumagai and Oba) uses a static permittivity of 6.1 to 8.9 by axis.", "Only the nearest neighbours are listed, so longer bonds may be left out.", "In our tests on nine oxides of Zn, Cd or main-group metals, DD-RSH-CAM's gap was always wider than the measured one, by 0.7 eV on average. So this gap may be too wide, and levels may lie nearer one edge or both than is given.", "The remaining notes are on the crystal's structure and ground state.", "r²SCAN puts Cu's and Ag's filled d levels too high, so such a compound's gap is typically 0.8 to 1.5 eV too narrow, and can close."], "caution": "Some of these results are doubtful; see the notes after them.", "values": {"host_band_gap_eV": 5.53, "stable_charges": [0, -1], "further_charges_may_be_stable": true, "transition_levels": [{"charges": "0/-1", "above_valence_band_eV": 1.72, "below_conduction_band_eV": 3.81}]}, "structure": {"cell": {"a": 9.997, "b": 10.932, "c": 5.432, "beta": 112.04}, "sites": [["Ag", "4e", 0, 0.0978, 0.25], ["Al", "4e", 0, 0.7855, 0.25], ["Ge", "8f", 0.1907, 0.417, 0.1875], ["O", "8f", 0.0928, 0.2894, 0.045], ["O", "8f", 0.1233, 0.1125, 0.6932], ["O", "8f", 0.1537, 0.4577, 0.4688]], "relaxed_in": "r²SCAN", "starting_structure": "a calculated one from the Alexandria database"}, "ground_state": {"method": "r²SCAN", "program": "our DFT code", "energy_above_hull_meV_per_atom": 75, "magnetic_order": "none"}, "notes_on_the_results": {"notes": ["VASP then ran DD-RSH-CAM on two of the defect's structures and on the perfect cell, with the atoms held. Those are the states that were stable in r²SCAN or might become so, and the hybrid hasn't tested any other charge. The valence-band top is the perfect cell's highest level, moved by r²SCAN's step from its k-point to the true top, and the gap of 5.5 eV is DD-RSH-CAM's by our DFT code. DD-RSH-CAM's share of exact exchange falls from 100% at short range to 32% at long range, which is the inverse of the crystal's electronic permittivity, and is half way between at 0.4 Å.", "As the Fermi level rises through the gap, the defect's charge goes from 0 to −1. (0/−1) lies 1.72 eV above the valence-band top and 3.81 eV below the conduction-band bottom. No positive state was found to be stable in the gap (but no starting structure put a second hole into the first one's distortion).", "Counting from the valence-band top, the study from r²SCAN's energies, in HSE06's gap of 3.2 eV, has (0/−1) at 1.40 eV. That puts (0/−1) 1.84 eV below HSE06's conduction-band bottom. That study's energy at a charge of 0 isn't plain r²SCAN's, whose self-interaction tends to spread a carrier. The trapped hole's energy is taken from its orbital, as calculated in the same structure without that carrier.", "At a charge of −1, it has 4 O at 1.72 to 1.76 Å, where Ge had 4 O at 1.71 to 1.76 Å. At a charge of 0, with one unpaired electron and 58% of the atoms' spin on one Ag, it has 4 O at 1.76 Å, where Ge had 4 O at 1.71 to 1.76 Å.", "At a charge of 0, DD-RSH-CAM leaves a force of 1.2 eV/Å, net of any in the perfect cell, on an atom, so that state might gain up to some tenths of an eV by relaxing. With self-interaction taken out, the study in r²SCAN traps a hole 1.40 eV from the valence-band top, at a charge of 0. Methods can differ by half an eV or more on such a carrier, even on one structure."], "on_the_method": {"known_error": "This sort of defect wasn't checked systematically, but donors' levels deeper than 0.1 eV were 0.4 eV from measured ones on average, and anion vacancies' 0.2 eV."}}, "run_times": {"this_property": ["Our DFT code, r²SCAN DFPT permittivity and Born charges with their ground state (20 atoms, 60 k-points, further k-points of its own for the field's response): 46 s on 16 vCPUs (AMD EPYC).", "Our DFT code, RPA@r²SCAN dielectric matrix at one q-point with its ground state (20 atoms, 2 k-points, 1,148 empty bands, 150 eV screening cutoff): 24 s on 16 vCPUs (AMD EPYC).", "Our DFT code, DD-RSH-CAM single point (20 atoms, 36 k-points): 79 s on 16 vCPUs (AMD EPYC).", "Our DFT code, DD-RSH-CAM's screened stand-in single point with band energies (20 atoms, 36 k-points, bands at 1 k-point): 97 s on 16 vCPUs (AMD EPYC).", "Our DFT code, r²SCAN single point (20 atoms, 36 k-points): 11 s on 4 vCPUs (AMD EPYC).", "Our DFT code, HSE06 single point with band energies (20 atoms, 36 k-points, bands at 1 k-point): 84 s on 16 vCPUs (AMD EPYC).", "Our DFT code, r²SCAN single point with band energies (20 atoms, 75 k-points, bands at 4 k-points): 15 s on 4 vCPUs (AMD EPYC).", "Our DFT code, r²SCAN DFPT Γ-point phonons, permittivity and Born charges with their ground state (20 atoms, 60 k-points, further k-points of its own for the field's response): 91 s on 16 vCPUs (AMD EPYC).", "pydefect, finite-size charge corrections, 17 runs: 2 to 3 s each on 4 vCPUs (AMD EPYC), summing to 37 s.", "Its runs, timed or not, include those on the perfect crystal, and the semilocal search for the defect's structures."]}}